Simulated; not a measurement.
{"formula": "SrCaCoN2", "space_group": "C2/m", "property": "refractive index and optical absorption", "method": {"name": "r²SCAN by independent particles, moved to HSE06's gap, without excitons, local fields, phonons or spin–orbit coupling", "program": "dft", "known_error": "We have no test on magnets, and in our tests on 54 other crystals with direct gaps over 1.2 eV, it missed the refractive index measured below the gap by 3% on average."}, "notes": ["HSE06 can open a false gap in a magnetic chalcogenide, pnictide or intermetallic compound of V, Cr, Fe, Co or Ni that is really a metal, or make a real gap far too wide: in one of our tests three times the measured one.", "The onsets share the error of HSE06's gap. In our tests on 44 magnetic insulators of 3d metals, HSE06 missed the measured gap, mostly an edge of absorption, by 0.7 eV on average, and was usually too wide.", "The remaining notes are on the crystal's structure and ground state.", "r²SCAN can choose the wrong magnetic order, or give one to a crystal that really has none."], "caution": "Some of these results are doubtful; see the notes after them.", "structure": {"cell": {"a": 11.539, "b": 4.99, "c": 7.439, "beta": 127}, "sites": [["Sr", "4i", 0.0669, 0, 0.2934], ["Ca", "4i", 0.3186, 0, 0.9399], ["Co", "4i", 0.3713, 0, 0.3739], ["N", "4i", 0.1915, 0, 0.1033], ["N", "4i", 0.4777, 0, 0.6769]], "relaxed_in": "r²SCAN", "starting_structure": "a calculated one, made by putting other elements into a structure from the Materials Project or the Crystallography Open Database and relaxing it with the learned potential PET-OMat"}, "values": {"refractive_index_at_long_wavelengths": 2.51, "electronic_permittivity": 6.31, "refractive_index_at_589_nm": 2.86, "refractive_index_at_589_nm_by_polarisation": {"along b": 2.53, "at 15° from c": 2.72, "at 52° from a": 3.27}, "birefringence_at_long_wavelengths": 0.5, "birefringence_at_589_nm": 0.737, "abbe_number": null, "onset_of_direct_absorption_at_1_per_μm_eV": 2.2, "onset_above_band_gap_eV": 0.35, "onset_of_direct_absorption_at_10_per_μm_eV": 2.58, "direct_absorption_at_589_nm_per_μm": 0.63, "efficiency_of_an_ideal_solar_cell_0.5_μm_thick_by_direct_absorption_percent": 15.2}, "ground_state": {"method": "r²SCAN", "program": "dft", "energy_above_hull_meV_per_atom": 42, "magnetic_order": "antiferromagnetic"}, "notes_on_the_results": {"notes": ["Every transition is moved up by 1.41 eV, which makes the least direct gap 1.98 eV, as in HSE06. The band gap in HSE06 is 1.85 eV, and without phonons nothing is absorbed between the two.", "The transition across r²SCAN's least direct gap is weak: its Kane energy 2|p|²/m is 0.02 eV, as a mean over polarisations. No transition at that point up to 3.0 eV higher has a mean Kane energy of 1 eV.", "Some polarisation reaches 1 per μm at 2.01 eV, and at 2.56 eV all of them do, a spread of 0.55 eV. The first polarisation lies along b and the last along b, 0° apart. In between, the strongest absorption falls back to 1.3 per μm, at 2.36 eV.", "Up to 9 eV, the mean ε₂, smoothed, has peaks of 4.6 at 2.8 eV, 6.9 at 4.1 eV, 6.6 at 5.3 eV and 4.1 at 8.1 eV.", "Light of 589 nm lies above the direct gap, so the index there is the real part of a complex one, which we haven't tested and which can change fast with the wavelength. The mean index rises by 0.7460 from 656 to 486 nm, for an Abbe number of 2.5, which doesn't count, since the crystal absorbs at or near those wavelengths.", "Sunlight (AM1.5G) offers 18.4 mA/cm² above the band gap of 1.85 eV, of which a film 500 nm thick on a mirror, with no reflection at its front, absorbs 10.8 by direct transitions. With only the radiative loss of a perfect absorber with that gap, a film's efficiency would be 15.2%. That is as uncertain as the absorption near the edge.", "The shift exceeds the gap that it corrects, so the strength of the absorption near the edge is uncertain. Where that absorption is strong, the index is uncertain too, even at long wavelengths. In a magnet one shift for all transitions is crude, and those within an ion's own shell, which colour many such crystals, are missing.", "The remaining notes are on the crystal's structure and ground state.", "Without a U, the gap in r²SCAN of a compound with moments on an open d shell can be several times too narrow."]}, "run_times": {"this_property": ["HSE06 single point with band energies (20 atoms, 30 k-points, bands at 8 k-points, spin-polarised): 89 s on 16 vCPUs (AMD EPYC).", "r²SCAN single point with independent-particle optics, 2 runs (20 atoms, 120 k-points, spin-polarised): 53 s (1 k-point for the optics, 88 empty bands) and 20 min (129 empty bands) on 16 vCPUs (AMD EPYC).", "Together these used 6.1 vCPU-hours."]}}